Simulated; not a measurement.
{"formula": "BaAg2ZrF8", "space_group": "P2/m", "property": "band gap under pressure", "method": {"name": "r²SCAN, from cells of slightly less and more volume with the shape and atoms relaxed, at 0 K", "program": "dft", "known_error": "In our tests of r²SCAN on nine mostly stiff crystals without moments, the gap's dE/d ln V was on average 1.0 eV from the measured one and its dE/dP 7 meV per GPa, though a soft crystal's error per GPa can be many times that."}, "notes": ["The remaining notes are on the crystal's structure and ground state.", "r²SCAN puts Cu's and Ag's filled d levels too high, so such a compound's gap is typically 1 to 2 eV too narrow, and can close."], "caution": "Some of these results are doubtful; see the notes after them.", "values": {"gap_slope_with_pressure_meV_per_GPa": 3.0, "gap_slope_with_log_volume_eV": -0.1, "least_direct_gap_slope_with_log_volume_eV": -0.14, "hydrostatic_bulk_modulus_GPa": 34.5}, "structure": {"cell": {"a": 4.416, "b": 7.892, "c": 5.602, "beta": 95.54}, "sites": [["Ag", "2i", 0, 0.247, 0], ["Ba", "1g", 0.5, 0, 0.5], ["Zr", "1h", 0.5, 0.5, 0.5], ["F", "2m", 0.0205, 0, 0.7549], ["F", "2n", 0.1058, 0.5, 0.284], ["F", "4o", 0.399, 0.3045, 0.7149]], "relaxed_in": "r²SCAN", "starting_structure": "a calculated one from the Alexandria database"}, "ground_state": {"method": "r²SCAN", "program": "dft", "energy_above_hull_meV_per_atom": 98, "band_gap_eV": 2.92, "magnetic_order": "none"}, "notes_on_the_results": {"notes": ["With 2% less and more volume (steps of 0.02 in ln V), and the shape and atoms relaxed, the pressure changes by +0.74 and −0.64 GPa, which is a bulk modulus of 34.5 GPa. Each 1% of volume changes a by 0.51%, b by 0.06% and c by 0.36%, and the angles too.", "The r²SCAN gap changes by +3 meV when squeezed and by −1 meV when stretched, so dE/d ln V is −0.10 eV and dE/dP is 3.0 meV per GPa. The two sides differ, so that slope is rough.", "The least direct gap changes by +4 meV when squeezed and by −2 meV when stretched, so its dE/d ln V is −0.14 eV and its dE/dP is 4.2 meV per GPa.", "A slope of under 1 eV in the volume is within the method's error, so even its sign is unsure."]}, "run_times": {"this_property": ["r²SCAN relaxation in a fixed cell, 7 runs (12 atoms, 216 k-points): from 13 s (4 steps) to 21 s (5 steps) on 16 vCPUs, summing to 1.9 min.", "r²SCAN single point with band energies, 3 runs (12 atoms, 48 k-points): from 17 s (bands at 61 k-points) to 20 s (bands at 75 k-points) on 4 vCPUs (AMD EPYC), summing to 55 s.", "Together these used 35 vCPU-minutes."]}}